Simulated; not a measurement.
{"formula": "SrMg2Zn2Ge2", "space_group": "R-3m", "property": "optical response and colour of a metal", "method": {"name": "r²SCAN", "program": "dft", "known_error": "In our tests on 21 metals, its reflectance near 633 nm missed the measured one by 4 percentage points in the median, but by 19 to 28 in copper, TiN and AuAl₂, and in an earlier test by 38 in VN."}, "notes": ["The spectrum is that of independent particles, without local fields or spin–orbit coupling. The free electrons' damping isn't calculated, but taken as 0.1 eV. The transitions between bands are smeared by 0.1 eV, and their lifetimes, which would smooth peaks and dips, are left out.", "A reflectance is a flat surface's at normal incidence, and the colour is that of its mirror reflection in daylight. They and ε are means over polarisations. The film is free-standing and has that mean ε, and the sunlight is AM1.5G. The sphere is far smaller than the wavelength, and a value for a range is a mean over photon energy.", "The lowest plasmon is taken as the first energy at which ε₁ rises through zero with an ε₂ under 2, or under 5 if that zero is sharp. The strongest peak of energy loss can lie far higher. Over 8 eV ε₁ often grazes zero, so the plasmon can be many eV wide, and another zero could have counted. Its energy hasn't been tested against measurement."], "values": {"unscreened_plasma_energy_of_free_electrons_eV": 3.6, "least_unscreened_plasma_energy_over_polarisations_eV": 2.65, "polarisation_of_plasmon_and_onset": "across c", "lowest_plasmon_eV": 12.71, "interband_onset_eV": 0.55, "reflectance_percent": {"450 nm": 59, "550 nm": 51, "633 nm": 54, "650 nm": 53}, "permittivity_at_633_nm": {"ε1": 6.7, "ε2": 25}, "interband_ε2": {"0.5 eV": 0.66, "0.75 eV": 14, "1 eV": 23, "1.25 eV": 23, "1.5 eV": 24, "2 eV": 25, "3 eV": 23, "5 eV": 4.9}, "colour_CIELAB": {"L*": 78, "a*": 4, "b*": -6, "C*": 7}, "sunlight_absorbed_by_an_opaque_piece_percent": 47, "daylight_through_a_10_nm_film_percent": 20, "width_of_hyperbolic_range_eV": 0.0, "absorption_of_a_small_sphere_in_water_um2_per_um3": {"400 to 700 nm": 8.4, "700 to 1350 nm": 3.7}, "mean_interband_ε2_from_800_to_2500_nm": 18}, "structure": {"cell": {"a": 4.456, "c": 25.21}, "sites": [["Sr", "3a", 0, 0, 0], ["Mg", "6c", 0, 0, 0.1396], ["Zn", "6c", 0, 0, 0.4456], ["Ge", "6c", 0, 0, 0.252]], "relaxed_in": "r²SCAN", "starting_structure": "a calculated one from the Alexandria database"}, "ground_state": {"method": "r²SCAN", "program": "dft", "energy_above_hull_meV_per_atom": 132, "magnetic_order": "none"}, "notes_on_the_results": {"notes": ["The free electrons' plasma energy is 3.60 eV (4.0 across c and 2.6 along c). The plasmon is given for light polarised across c, where the crystal conducts best. That polarisation's ε₁ first rises through zero at 0.60 eV, but with an ε₂ of 9.3 that is too damped to count as a plasmon. The lowest zero that is sharp, or has little loss, is the plasmon at 12.71 eV.", "Up to 8 eV, the mean ε₂ of the transitions between bands has local peaks of 26 at 1.8 eV and 29 at 2.7 eV. For light polarised across c, the ε₂ of the transitions between bands first reaches 1 at 0.55 eV. A clear window, in which it stays under 1 just above the plasmon, is looked for only where the plasmon lies under 5 eV.", "At 633 nm, by axis, ε is 2.7 + 33i across c and 15 + 10i along c. Depending on the polarisation, it reflects 60% across c and 40% along c, a contrast of 20 points.", "Between 0.5 and 5 eV, a small sphere of it in water absorbs with its most prominent peak at 0.58 eV, where its cross-section for each volume is 5.3 μm² per μm³ and ε is −3.4 + 9.5i for the polarisation that absorbs most. By 5 eV that cross-section has risen further, to 55. The sphere's plasmon needs ε₁ near −3.5 and a small ε₂.", "From 2.64 eV to 3.86 eV, ε₁ is negative for one polarisation and positive for another, and that is the widest of several such stretches. But to count as hyperbolic it has to be larger in size than ε₂ in both, and no such range is 0.05 eV wide. Within that stretch it comes nearest at 3.60 eV, where ε is −11 + 14i across c and 6.3 + 18i along c."]}, "run_times": {"this_property": ["r²SCAN single point with independent-particle optics (7 atoms, 400 k-points, 89 bands, k·p interpolation between the k-points): 65 s on 4 vCPUs (Intel Xeon)."]}}